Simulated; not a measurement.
{"formula": "TlAsTeO6", "space_group": "P312", "property": "orbital make-up of the electronic states", "method": {"name": "r²SCAN, with Löwdin's projections of the states", "program": "our DFT code", "known_error": "In our tests on 61 crystals, our DFT code and VASP agreed within 0.05 eV on a centre and 1 point on a share nine times in ten, but another choice of orbitals often changes a share by 10 to 60% of itself, and typically moves a centre by 0.1 eV, or by 0.3 for an early metal's d and 0.7 for a metal's p."}, "notes": ["Our DFT code projects the states on free atoms' orbitals, made orthogonal by Löwdin's method, and our own script averages over energy, so counts and shares are approximate.", "A shell's centre is the mean energy of the middle 80% of its filled states, over all its element's atoms, and its marks are the means around their 10% and 90% points. Its count includes its share of the bonds, so a formally empty shell has one too.", "What a shell has below the lowest energy that is counted, as in the 2s bands of N, O and F, is left out, so its count can be short.", "Energies are from the valence-band top, and states are counted down to −12 eV, or −17 for Tl 6s, As 4s and Te 5s. A shell may have gaps between its marks, so its centre is a mean and needn't be a level. Weight in a distant band can pull a mark far out, and the centre too.", "The shares of the highest filled and the lowest empty state are means over any states that are degenerate with them. Those within 0.3 eV can differ, since a flatter band nearby can outweigh that state.", "The rest of the states lies in shells that aren't named, such as most elements' outer s, or in no orbital, as between the atoms.", "These states are calculated without spin–orbit coupling, which would split Te 5p and Tl 6p.", "The remaining notes are on the crystal's structure and ground state.", "The gap in r²SCAN is typically 20 to 30% too narrow, by our tests."], "values": {"filled_shells": {"Tl 6s": {"electrons_per_atom": 1.9, "centre_eV": -2.07, "lower_mark_eV": -4.6, "upper_mark_eV": -0.3}, "Tl 6p": {"electrons_per_atom": 0.4, "centre_eV": -3.09, "lower_mark_eV": -6.1, "upper_mark_eV": -1.6}, "As 4s": {"electrons_per_atom": 0.7, "centre_eV": -10.12, "lower_mark_eV": -12.0, "upper_mark_eV": -8.1}, "As 4p": {"electrons_per_atom": 1.2, "centre_eV": -5.88, "lower_mark_eV": -7.4, "upper_mark_eV": -4.1}, "Te 5s": {"electrons_per_atom": 0.8, "centre_eV": -10.32, "lower_mark_eV": -12.1, "upper_mark_eV": -8.0}, "Te 5p": {"electrons_per_atom": 1.3, "centre_eV": -5.87, "lower_mark_eV": -7.5, "upper_mark_eV": -3.8}, "O 2p": {"electrons_per_atom": 4.9, "centre_eV": -3.07, "lower_mark_eV": -6.8, "upper_mark_eV": -1.3}}, "shares_within_0.3_eV_of_the_valence_band_top_percent": {"O 2p": 53, "Tl 6s": 43, "the rest": 3}, "shares_within_0.3_eV_of_the_conduction_band_bottom_percent": {"O 2p": 36, "Te 5s": 21, "Tl 6p": 15, "As 4s": 11, "Tl 6s": 1, "the rest": 16}, "shares_of_the_highest_filled_state_percent": {"O 2p": 55, "Tl 6s": 43, "the rest": 2}, "shares_of_the_lowest_empty_state_percent": {"O 2p": 33, "Te 5s": 21, "Tl 6p": 18, "As 4s": 11, "the rest": 18}}, "structure": {"cell": {"a": 5.027, "c": 6.372}, "sites": [["Tl", "1a", 0, 0, 0], ["As", "1d", "1/3", "2/3", 0.5], ["Te", "1f", "2/3", "1/3", 0.5], ["O", "6l", 0.0132, 0.3887, 0.6669]], "relaxed_in": "r²SCAN", "starting_structure": "a calculated one from the Alexandria database"}, "ground_state": {"method": "r²SCAN", "program": "our DFT code", "energy_above_hull_meV_per_atom": 0, "magnetic_order": "none"}, "run_times": {"this_property": ["Our DFT code, r²SCAN single point with density of states (9 atoms, 144 k-points, 1,521-point k-mesh for the density of states): 8 s on 16 vCPUs (AMD EPYC)."]}}